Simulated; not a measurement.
{"formula": "KCdSbCl6", "space_group": "P312", "property": "refractive index and optical absorption", "method": {"name": "r²SCAN+rVV10 by independent particles, moved to HSE06's gap, without excitons, local fields, phonons or spin–orbit coupling", "program": "dft", "known_error": "In our tests on 54 crystals with direct gaps over 1.2 eV, it missed the refractive index measured below the gap by 3% on average, while Abbe numbers were about a quarter too high, and absorption near the edge was often only half the measured."}, "notes": ["The onsets rest on HSE06's gap, which is too narrow in such halides, and leave out excitons, which lower a real edge and so take back part of that error. In our tests on five, that gap lay from 1.5 eV under the measured edge of absorption to 0.3 above it.", "Coordinates of k are in the reciprocal axes of the conventional cell.", "The remaining notes are on the crystal's structure and ground state.", "The gap of a halide in r²SCAN+rVV10 is typically 25 to 35% too narrow, by our tests.", "With spin–orbit coupling a gap in r²SCAN+rVV10 is usually too narrow, so it needn't be nearer the real one than the gap without."], "caution": "Some of these results are doubtful; see the notes after them.", "structure": {"cell": {"a": 6.86, "c": 6.568}, "sites": [["K", "1a", 0, 0, 0], ["Cd", "1d", "1/3", "2/3", 0.5], ["Sb", "1f", "2/3", "1/3", 0.5], ["Cl", "6l", 0.0037, 0.3706, 0.2698]], "relaxed_in": "r²SCAN+rVV10", "starting_structure": "a calculated one from the Alexandria database"}, "values": {"refractive_index_at_long_wavelengths": 1.89, "electronic_permittivity": 3.56, "refractive_index_at_589_nm": 1.95, "refractive_index_at_589_nm_by_polarisation": {"across c": 1.96, "along c": 1.93}, "birefringence_at_long_wavelengths": 0.031, "birefringence_at_589_nm": 0.035, "abbe_number": 18, "onset_of_direct_absorption_at_1_per_μm_eV": 4.28, "onset_above_band_gap_eV": 0.0, "onset_of_direct_absorption_at_10_per_μm_eV": 4.37, "direct_absorption_at_589_nm_per_μm": 0, "efficiency_of_an_ideal_solar_cell_0.5_μm_thick_by_direct_absorption_percent": 0.0}, "ground_state": {"method": "r²SCAN+rVV10", "program": "dft", "energy_above_hull_meV_per_atom": 40, "magnetic_order": "none"}, "notes_on_the_results": {"notes": ["Every transition is moved up by 0.58 eV, which makes the least direct gap 4.28 eV, as in HSE06. That is also its band gap, to within 0.02 eV.", "The transition across r²SCAN+rVV10's least direct gap, at a point near k = (0.67, −0.33, 0.19), is allowed: its Kane energy 2|p|²/m is 1.30 eV, as a mean over polarisations (1.9 across c and 0.00 along c).", "Up to 11 eV, the mean ε₂, smoothed by 0.1 eV, has peaks of 7.7 at 4.7 eV and 6.8 at 6.7 eV.", "Spin–orbit coupling, which is left out, narrows the least direct gap by 0.30 eV, and may move the onsets by as much."]}, "run_times": {"this_property": ["HSE06 single point with band energies (9 atoms, 3×3×3 k-mesh, bands at 5 k-points): 29 s on 16 vCPUs (Intel Xeon).", "r²SCAN+rVV10 single point with independent-particle optics (9 atoms, 80 k-points, 91 bands, k·p interpolation between the k-points): 28 s on 4 vCPUs (Intel Xeon).", "r²SCAN+rVV10 single point with independent-particle optics (9 atoms, 80 k-points, 1 k-point for the optics, 24 empty bands): 29 s on 4 vCPUs (Intel Xeon).", "Together these used 12 vCPU-minutes."]}}